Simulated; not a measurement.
{"formula": "V4ZnGaN2", "space_group": "P-6m2", "property": "relaxed structure and formation energy", "method": {"name": "r²SCAN", "program": "dft", "known_error": "On magnetic metals in our tests, it missed measured formation enthalpies by 0.08 eV per atom and volumes by 2% on average. Its competing phases and elements may have used any of our builds. Put on one zero, their energies agreed within 0.13 meV per atom in nine of ten, but about one magnetic run in fifty ended in another state."}, "notes": ["A learned potential took the relaxation's first steps, and DFT finished it. No distortion of lower symmetry was looked for, except any that an order of spins or orbitals brings, so the crystal may be unstable against one.", "The hull is built from a list of measured and predicted phases of these elements, in the same method. Most of those were relaxed by a learned potential and then loosely by DFT, which in a few left the potential's cell as it was.", "In our tests the cohesive energies of 22 transition metals missed by 0.4 eV per atom on average, and a compound carries its elements' errors in proportion.", "The states at the Fermi level are averaged over about 0.1 eV.", "A label such as V1 counts that element's sites, in the structure's order.", "The formation energy is relative to bcc V, hcp Zn, α-Ga and N₂ molecules.", "Our list of phases has no other structure of this formula, so none was compared.", "r²SCAN can give a metal moments that are too large, or that the real one lacks, and can choose the wrong order."], "structure": {"cell": {"a": 2.871, "c": 13.013}, "sites": [["V", "2g", 0, 0, 0.3373], ["V", "2h", "1/3", "2/3", 0.1655], ["Zn", "1a", 0, 0, 0], ["Ga", "1d", "1/3", "2/3", 0.5], ["N", "2i", "2/3", "1/3", 0.2509]], "relaxed_in": "r²SCAN", "before_relaxation": {"source": "a calculated one from the Open Quantum Materials Database", "space_group": "P-6m2", "cell": {"a": 2.889, "c": 12.849}, "sites": [["V", "2g", 0, 0, 0.3353], ["V", "2h", "1/3", "2/3", 0.1668], ["Zn", "1a", 0, 0, 0], ["Ga", "1d", "1/3", "2/3", 0.5], ["N", "2i", "2/3", "1/3", 0.2496]]}}, "values": {"formation_energy_eV_per_atom": -0.811, "energy_above_hull_meV_per_atom": 36, "cohesive_energy_eV_per_atom": 4.88, "band_gap_eV": 0.0, "states_at_fermi_level_per_eV_per_atom": 0.49, "unenhanced_sommerfeld_coefficient_mJ_per_K2_per_mol_of_atoms": 1.16, "density_g_per_cm3": 6.56, "volume_Å3_per_atom": 11.61, "magnetic_order": "antiferromagnetic", "kind_of_order_is_decided_in_this_method": true, "net_moment_μB_per_formula_unit": 0.0, "dimensions_of_bonding": 3, "is_polar": false, "nearest_neighbours_Å": {"V–N": 2.0, "V–Ga": 2.69, "V–Zn": 2.72}, "neighbours": {"V1": "3 N at 2.00 Å, 3 Ga at 2.69 Å and 9 V (3 at 2.78 and 6 at 2.87 Å)", "V2": "3 N at 2.00 Å, 3 Zn at 2.72 Å and 9 V (3 at 2.78 and 6 at 2.87 Å)", "Zn": "6 V at 2.72 Å and 6 Zn at 2.87 Å [anticuboctahedron]", "Ga": "6 V at 2.69 Å and 6 Ga at 2.87 Å [anticuboctahedron]", "N": "6 V at 2.00 Å [NV₆ octahedron]"}, "lowest_mixture_of_other_formulas": [{"formula": "V3Zn2N", "space_group": "P4_132", "share_of_atoms": 0.375, "formation_energy_eV_per_atom": -0.646, "structure_is_from": "the Materials Project"}, {"formula": "VN", "space_group": "P-6m2", "share_of_atoms": 0.225, "formation_energy_eV_per_atom": -1.355, "structure_is_from": "the Materials Project"}, {"formula": "V2N", "space_group": "P-31m", "share_of_atoms": 0.225, "formation_energy_eV_per_atom": -1.094, "structure_is_from": "the Materials Project"}, {"formula": "V2Ga5", "space_group": "P4/mbm", "share_of_atoms": 0.175, "formation_energy_eV_per_atom": -0.305, "structure_is_from": "the Materials Project"}], "energy_above_that_mixture_meV_per_atom": 36}, "notes_on_the_results": {"notes": ["Through its 3 N, each V shares edges with 3 V, and corners with 9 V (V–N–V 92 to 180°). That count leaves out Zn and Ga."]}, "run_times": {"relaxation_and_ground_state": ["The learned potential PET-OMat, first guess at the structure, which DFT may not use (8 atoms): 11 s on 4 vCPUs (AMD EPYC).", "r²SCAN single point, 17 runs: from 6 s (8 atoms, 432 k-points, light settings) to 45 s (16 atoms, 288 k-points, spin-polarised, light settings) on 4 vCPUs (AMD EPYC), summing to 5.7 min.", "r²SCAN single point, 9 runs (16 atoms, spin-polarised): from 11 s (216 k-points, light settings) to 34 s (648 k-points) on 16 vCPUs (AMD EPYC), summing to 2.5 min.", "r²SCAN relaxation, 5 runs (spin-polarised): from 13 s (8 atoms, 507 k-points, 5 steps) to 20 s (16 atoms, 240 k-points, 6 steps) on 16 vCPUs (AMD EPYC), summing to 75 s.", "r²SCAN single point with band energies (16 atoms, 648 k-points, bands at 240 k-points, spin-polarised): 90 s on 16 vCPUs (AMD EPYC).", "Together these used 1.8 vCPU-hours."]}}